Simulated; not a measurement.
{"formula": "Nb2CAs", "space_group": "P6_3/mmc", "property": "the elastic constants, and the bulk, shear and Young's moduli", "method": {"name": "small strains, starting from the crystal as relaxed in OFR2", "program": "VASP 6.6.1", "run_in": "OFR2", "as_run": ["VASP strained the relaxed crystal, in OFR2."], "in_general": "The cell is strained slightly along each independent direction, its atoms are relaxed, and the elastic constants are read from the stresses, in the ground state's own method and magnetic order. The moduli are Hill's means for a dense polycrystal at 0 K. They say how a perfect crystal gives at first, and nothing of when it yields or breaks. Our DFT code, VASP or ABINIT gives the forces and stresses, and our own scripts fit the constants to them. Outside our DFT code they also relax the atoms, and they correct VASP's stress for its cutoff."}, "notes": ["VASP strained the relaxed crystal, in OFR2."], "values": {"bulk_modulus_in_GPa": 218, "shear_modulus_in_GPa": 128, "Young's_modulus_in_GPa": 321}, "structure": {"cell": {"a": 3.334, "c": 11.85}, "sites": [["Nb", "4f", "1/3", "2/3", 0.5947], ["C", "2a", 0, 0, 0], ["As", "2c", "1/3", "2/3", 0.25]], "relaxed_in": "OFR2", "starting_structure": "a calculated one from the Materials Project"}, "notes_on_the_results": {"notes": ["Elastic constants in GPa (atoms relaxed under strains of about 2%, x along a and y in the plane of a and b): C₁₁ = 347, C₁₂ = 123, C₁₃ = 165, C₃₃ = 371, C₄₄ = 173.", "A polycrystal, by Hill's mean: bulk modulus 218 GPa, shear modulus 128 GPa, Young's modulus 321 GPa, Poisson's ratio 0.25."]}, "run_times": {"this_calculation": ["The learned potential PET-OMat, finite-difference Hessian to precondition DFT's relaxation, 4 runs (8 atoms): 7 to 9 s each on 4 vCPUs (Intel Xeon), summing to 34 s.", "VASP, OFR2 relaxation in a fixed cell for the elastic constants, 2 runs (8 atoms, 2,400 k-points, 3 steps): 14 min each on 16 vCPUs (AMD EPYC).", "VASP, OFR2 relaxation in a fixed cell for the elastic constants, 2 runs (8 atoms, 2,400 k-points, 3 steps): 61 to 62 min each on 32 vCPUs (AMD EPYC).", "Together these used 73 vCPU-hours."]}}